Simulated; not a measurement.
{"formula": "IrIn4S", "space_group": "Imma", "property": "Mössbauer parameters", "of": {"nucleus": "193Ir"}, "method": {"name": "r²SCAN", "program": "dft", "known_error": "These runs use's own PAW data, which differ from the ground state's."}, "notes": ["Spin–orbit coupling is left out, which can move the gradients at and beside Ir and In. In our tests it moved some heavy elements' by next to nothing, and Bi's in Bi₂Se₃ by over half.", "Where the asymmetry is near 1, the signs and Vzz's axis say little."], "structure": {"cell": {"a": 6.584, "b": 12.634, "c": 6.677}, "sites": [["Ir", "4a", 0, 0, 0], ["In", "8g", 0.25, 0.1046, 0.25], ["In", "8g", 0.25, 0.6322, 0.25], ["S", "4e", 0, 0.25, 0.4132]], "relaxed_in": "r²SCAN", "starting_structure": "a calculated one from the Alexandria database"}, "values": {"sites": {"Ir": {"isomer_shift_mm_per_s": -0.28, "quadrupole_splitting_mm_per_s": 2.35, "Vzz_1e21_V_per_m2": 13.3, "asymmetry": 0.98}}}, "ground_state": {"method": "r²SCAN", "program": "dft", "energy_above_hull_meV_per_atom": 99, "magnetic_order": "none"}, "notes_on_the_results": {"notes": ["The parameters are for atoms at rest. Velocities are for the γ ray of 73 keV. The splitting has the sign of eQVzz, for the ground level's tabulated quadrupole moment Q of +751 mb (Stone, IAEA, INDC(NDS)-0833, 2021).", "At Ir the asymmetry is so near 1 that the quadrupole splitting and Vzz have no sign.", "By Löwdin's projections in the DFT code, Ir's d orbitals hold 8.23 electrons, and dxy + dx²−y² − (dxz + dyz)/2 − dz² is −0.04, with z along the axis of Vzz. These counts move charge from anions to cations, so they compare only between sites with like neighbours, and to about 0.03 electron. A positive imbalance makes Vzz more positive, but uneven p orbitals, which aren't counted, often outweigh it.", "The isomer shift is against Ir metal, from the density at the nucleus by a straight line that is fitted to the measured shifts of 7 sites. So few sites make the known error itself unsure, and five of them are complex ions, which we calculated in salts of our own choice."]}, "run_times": {"this_property": ["r²SCAN single point with electric field gradients (12 atoms, 720 k-points): 2.4 min on 4 vCPUs (Intel Xeon).", "r²SCAN single point with electric field gradients on a coarser k-mesh as a check (12 atoms, 320 k-points): 40 s on 4 vCPUs (Intel Xeon).", "r²SCAN single point (12 atoms, 320 k-points): 18 s on 16 vCPUs (Intel Xeon).", "Together these used 17 vCPU-minutes."]}}